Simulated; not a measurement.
{"formula": "LaMnC2", "space_group": "Amm2", "property": "plasma frequency and Fermi velocity", "method": {"name": "r²SCAN", "program": "The DFT code and BoltzTraP2 26.3.1", "known_error": "In our tests on 28 metals, its plasma frequencies missed the measured ones by 13% in the median and were mostly too high, most of all in the magnets Fe and FeSn, at 1.7 and 2.6 times the measured."}, "notes": ["BoltzTraP2 interpolated the bands from 565 irreducible k-points. The sums over the Fermi surface are at 300 K, without spin–orbit coupling. The plasma frequency is Drude's, unscreened. All electrons are taken to have one mean free path λ, which isn't calculated. Correlations that make electrons heavier are left out.", "These are the figures of the magnetic order that is given, and can change much with that order.", "The remaining notes are on the crystal's structure and ground state.", "r²SCAN can give a metal moments that are too large, or that the real one lacks, and can choose the wrong order."], "values": {"plasma_frequency_eV": 2.48, "rms_fermi_velocity_1e5_m_per_s": 3.91, "resistivity_times_mean_free_path_1e-16_ohm_m2": 32.5, "lowest_plasma_frequency_eV": 1.78, "highest_plasma_frequency_eV": 2.78, "resistivity_times_mean_free_path_along_best_axis_1e-16_ohm_m2": 25.4, "resistivity_times_mean_free_path_along_worst_axis_1e-16_ohm_m2": 58.8, "spin_polarisation_of_current_percent": -19}, "structure": {"cell": {"a": 4.009, "b": 4.7, "c": 6.217}, "sites": [["La", "2a", 0, 0, 0], ["Mn", "2b", 0.5, 0, 0.4052], ["C", "4e", 0.5, 0.1495, 0.7148]], "relaxed_in": "r²SCAN", "starting_structure": "a calculated one from the Alexandria database"}, "ground_state": {"method": "r²SCAN", "program": "dft", "energy_above_hull_meV_per_atom": 4, "magnetic_order": "ferromagnetic"}, "notes_on_the_results": {"notes": ["The plasma frequency is 2.78 eV along a, 2.74 along b and 1.78 along c, with a root mean square of 2.48.", "The resistivity times λ is 25.4 × 10⁻¹⁶ Ω m² along a, 27.8 along b and 58.8 along c, with a harmonic mean of 32.5.", "The mean plasma frequency is 1.58 eV for the majority spin and 1.91 eV for the minority spin, which add in squares. In these sums the two spins have 0.13 and 0.09 states per eV and atom, with root-mean-square velocities of 3.22 and 4.73 × 10⁵ m/s. With one relaxation time, the current's spin polarisation is 19%, in favour of the minority spin."]}, "run_times": {"this_property": ["r²SCAN single point with band energies, 3 runs (4 atoms, 4,032 k-points, spin-polarised): from 20 s (bands at 565 k-points) to 25 s (bands at 320 k-points) on 16 vCPUs (AMD EPYC), summing to 67 s.", "BoltzTraP2, band interpolation and Boltzmann transport, 2 runs (4 atoms, 4 bands): 4 s (214 irreducible k-points) and 5 s (565 irreducible k-points) on 4 vCPUs (Intel Xeon).", "Together these used 18 vCPU-minutes."]}}